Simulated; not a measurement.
{"formula": "Ba2RhPd3Sn4", "space_group": "P-4m2", "property": "Bader charges", "method": {"name": "r²SCAN, with Bader's analysis of the density", "program": "our DFT code", "known_error": "In our tests on over 100 crystals, our DFT code's and VASP's mean charges of an element differed by 0.01 e in the median, and by about 0.3 e at most, in perchlorates, where our DFT code's match a calculation with all the electrons."}, "notes": ["Sites are numbered by element in the order of the structure's list, and are given only where an element's atoms differ by 0.05 e or more.", "A Bader charge is not an oxidation state: in a salt it's usually smaller, and in an alloy it also counts how the atoms share the space.", "Our own script averages the atoms' charges, and gives any maximum of the density on a bond between two like atoms of a non-metal or metalloid to those atoms.", "Electrons between the atoms, as in an electride, count as an atom's unless the density has a maximum there.", "The values leave out spin–orbit coupling."], "structure": {"cell": {"a": 4.719, "c": 10.89}, "sites": [["Ba", "2g", 0, 0.5, 0.2454], ["Rh", "1a", 0, 0, 0], ["Pd", "1b", 0.5, 0.5, 0], ["Pd", "2g", 0, 0.5, 0.6298], ["Sn", "1c", 0.5, 0.5, 0.5], ["Sn", "1d", 0, 0, 0.5], ["Sn", "2g", 0, 0.5, 0.8852]], "relaxed_in": "r²SCAN", "starting_structure": "a calculated one from the Alexandria database"}, "values": {"mean_charges_e": {"Ba": 1.29, "Rh": -0.78, "Pd": -0.84, "Sn": 0.18}, "charges_of_unlike_sites_e": {"Pd1": -0.71, "Pd2": -0.91, "Sn1": 0.16, "Sn2": 0.16, "Sn3": 0.21}, "mean_basin_volumes_Å3": {"Ba": 26.0, "Rh": 23.3, "Pd": 23.9, "Sn": 23.9}}, "ground_state": {"method": "r²SCAN", "program": "our DFT code", "energy_above_hull_meV_per_atom": 13, "magnetic_order": "none"}, "run_times": {"this_property": ["Our DFT code, r²SCAN single point with Bader charges (10 atoms, 384 k-points): 46 s on 4 vCPUs (AMD EPYC)."]}}